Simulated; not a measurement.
{"formula": "Rh3Sn", "space_group": "I4/mmm", "property": "magnetic ground state among collinear orders", "method": {"name": "r²SCAN", "program": "dft", "known_error": "On metals with no moment on V to Ni or in an f shell in our tests, it told rightly whether a magnet has a net moment or is an antiferromagnet in 4 of 7, gave moments to 7 of 18 that have no magnetic order, and made weak magnets' moments several times too large. Its competing phases and elements may have used one too. Put on one zero, their energies agreed within 0.13 meV per atom in nine of ten, but about one magnetic run in fifty ended in another state."}, "notes": ["The moments are spins alone, and a site's is that within a sphere whose radius is about 0.4 of its atom's shortest bond.", "A label such as Rh1 counts that element's sites, in the structure's order.", "The values with spin–orbit coupling rest on a further run, with no atom moved and the spins started along c. All the others leave it out.", "The polarisation is averaged over about 0.1 eV.", "The magnetic orders were compared without spin–orbit coupling, which is strong on Rh, and can change which is lowest."], "caution": "Some of these results are doubtful; see the notes after them.", "values": {"magnetic_order": "ferromagnetic", "kind_of_order_is_decided_in_this_method": true, "net_moment_μB_per_formula_unit": 0.87, "magnetisation_T": 0.17, "site_moments_μB": {"Rh1": 0.45, "Rh2": 0.23}, "spin_polarisation_at_fermi_level_percent": 52, "with_spin_orbit": {"sizes_of_spin_moments_μB": {"Rh": {"from": 0.23, "to": 0.44}}, "net_spin_moment_μB_per_formula_unit": 0.84}, "without_it_on_the_same_k_points": {"sizes_of_spin_moments_μB": {"Rh": {"from": 0.24, "to": 0.45}}, "net_spin_moment_μB_per_formula_unit": 0.87}, "list_of_orders": [{"order": "parallel spins", "energy_meV_per_magnetic_atom": 0}, {"order": "no moments", "energy_meV_per_magnetic_atom": 7.6}]}, "structure": {"cell": {"a": 3.996, "c": 7.579}, "sites": [["Rh", "2a", 0, 0, 0], ["Rh", "4d", 0, 0.5, 0.25], ["Sn", "2b", 0, 0, 0.5]], "relaxed_in": "r²SCAN", "starting_structure": "a calculated one from the Materials Project"}, "ground_state": {"method": "r²SCAN", "program": "dft", "energy_above_hull_meV_per_atom": 21}, "notes_on_the_results": {"notes": ["By their coarse meshes of k-points, the list's energies can be several meV off.", "The crystal lies 21 meV per atom above another structure of this formula, one from our own calculations in space group I4/mmm too but with its atoms arranged differently.", "DFT often gives a metal weak moments that the real one lacks, so this one's may not be real.", "This is the lowest state found from ten collinear starts. The list's distances and energies, per Rh, are from rougher runs with fewer k-points, on the structure relaxed from parallel spins. With the two compared states relaxed and with the full k-points, the best other state lies 7.1 meV per Rh higher."]}}